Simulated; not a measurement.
{"formula": "NpBr2Cl2", "space_group": "Cmmm", "property": "effective masses", "method": {"name": "r²SCAN+rVV10 without spin–orbit coupling or phonons, as the bare bands' conductivity masses, averaged over each edge's carriers at 300 K", "program": "The DFT code and BoltzTraP2 26.3.1"}, "notes": ["A carrier's mass is the harmonic mean over directions.", "The distance to the next band is the least at one k-point, among the states within 0.1 eV of the edge.", "The masses are averaged over magnetic domains.", "The moments are held in their order, which a real crystal may have lost at 300 K. Another order, even of nearly the same energy, can halve or double a heavy mass.", "Values are capped at 50 mₑ. A heavier mass is only rough, and the interpolation's noise can make it far too light.", "In reality an actinide's 5f bands are much changed by spin–orbit coupling and by correlation, which are left out, so the figures for any edge that is made of them are only a rough guide.", "The remaining notes are on the crystal's structure and ground state.", "A partly filled 5f shell has several states in r²SCAN, and a calculation can end in one that is up to 0.1 eV per atom above the lowest, with another gap and another ranking of the magnetic orders.", "The ground state's moments on neptunium are the spins alone, without the orbital moments that spin–orbit coupling brings. The real moments on neptunium, and their order, may be quite different, or they may vanish.", "r²SCAN puts the filled 5f levels of neptunium too high and the empty ones too low, so the real gap may be much wider than r²SCAN's, as it was by 1.5 to 2 eV in our tests of three dioxides.", "r²SCAN+rVV10 can choose the wrong magnetic order, or give one to a crystal that really has none."], "caution": "Some of these results are doubtful; see the notes after them.", "values": {"electron_mass_mₑ": 15, "electron_masses_by_direction_mₑ": {"along c": 5.4, "along b": "over 50", "along a": "over 50"}, "electron_density_of_states_mass_mₑ": 11, "effective_density_of_conduction_states_at_300_K_per_cm3": 9.7e+20, "distance_to_the_next_conduction_band_of_its_spin_eV": 0.09, "hole_mass_mₑ": 4.4, "hole_masses_by_direction_mₑ": {"along c": 1.8, "along b": 17, "along a": 19}, "hole_density_of_states_mass_mₑ": 5.4, "effective_density_of_valence_states_at_300_K_per_cm3": 3.1e+20, "distance_to_the_next_valence_band_of_its_spin_eV": 0.01}, "structure": {"cell": {"a": 8.383, "b": 9.1, "c": 4.146}, "sites": [["Np", "2a", 0, 0, 0], ["Br", "4i", 0, 0.292, 0], ["Cl", "4h", 0.2057, 0, 0.5]], "relaxed_in": "r²SCAN+rVV10", "starting_structure": "a calculated one from the Alexandria database"}, "ground_state": {"method": "r²SCAN+rVV10", "program": "dft", "energy_above_hull_meV_per_atom": 23, "magnetic_order": "antiferromagnetic", "kind_of_order_is_decided_in_this_method": false}, "notes_on_the_results": {"notes": ["Electrons: 5.42 mₑ along c, 110 along b and 130 along a, with a harmonic mean of 14.9. Their density-of-states mass, with all bands and valleys, is 11.5 mₑ. At the edge's own wavevector, the next band of its spin lies 0.13 eV higher. Among the states within 0.1 eV of the edge, that vertical distance falls to about 0.09 eV.", "The gap of these bands, 1.22 eV, is well under HSE06's, 2.61, so their edges may be other states than the real ones, or have other shapes.", "The magnetic cell is twice as large as the crystal's primitive cell. That folds the bands, so the next band can be the same one, brought from another wavevector.", "The remaining notes are on the crystal's structure and ground state.", "Its orders lie further apart than couplings of spins could put them, mostly by their fillings of the 5f orbitals, so the order is in doubt."], "on_the_method": {"known_error": "We have no test on magnets or on bands as narrow as its electrons' and holes', whose masses depend strongly on the functional, and whose real carriers often hop as small polarons."}}, "run_times": {"this_property": ["r²SCAN+rVV10 single point with band energies, 5 runs (10 atoms, 120 k-points, spin-polarised): from 53 s (bands at 52 k-points) to 1.9 min (bands at 298 k-points) on 16 vCPUs, summing to 6.8 min.", "BoltzTraP2, band interpolation and Boltzmann transport (10 atoms, 12 bands, 545 irreducible k-points): 7 s on 4 vCPUs (AMD EPYC).", "Together these used 1.8 vCPU-hours."]}}